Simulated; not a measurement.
{"formula": "Sc6FeTe2", "space_group": "P-62m", "property": "magnetic ground state among collinear orders", "method": {"name": "r²SCAN", "program": "dft", "known_error": "On metals of V to Ni other than oxides and halides in our tests, it told rightly whether a magnet has a net moment or is an antiferromagnet in 82 of 96, made strong magnets' net moments 14% too large on average, and gave moments to 13 of 22 that have no magnetic order."}, "notes": ["The moments are spins alone, and a site's is that within a sphere whose radius is about 0.4 of its atom's shortest bond.", "A label such as Sc1 counts that element's sites, in the structure's order.", "The values with spin–orbit coupling rest on a further run, with no atom moved and the spins started along c. All the others leave it out.", "Moments that are too large can reverse the polarisation's sign, as they do in iron.", "In our tests r²SCAN made most magnetic metals' net moments too large, a few by over half. A weak moment can be several times too large, and even a large one may not be real."], "caution": "Some of these results are doubtful; see the notes after them.", "structure": {"cell": {"a": 7.71, "c": 3.853}, "sites": [["Sc", "3f", 0.3905, 0, 0], ["Sc", "3g", 0.7645, 0, 0.5], ["Fe", "1a", 0, 0, 0], ["Te", "2d", "1/3", "2/3", 0.5]], "relaxed_in": "r²SCAN", "starting_structure": "a calculated one from the Materials Project"}, "values": {"magnetic_order": "ferromagnetic", "kind_of_order_is_decided_in_this_method": true, "net_moment_μB_per_formula_unit": 2.17, "magnetisation_T": 0.13, "site_moments_μB": {"Sc1": 0.08, "Sc2": -0.13, "Fe": 2.39}, "spin_polarisation_at_fermi_level_percent": -3, "with_spin_orbit": {"sizes_of_spin_moments_μB": {"Fe": 2.38}, "net_spin_moment_μB_per_formula_unit": 2.04}, "without_it_on_the_same_k_points": {"sizes_of_spin_moments_μB": {"Fe": 2.38}, "net_spin_moment_μB_per_formula_unit": 2.04}, "list_of_orders": [{"order": "parallel spins", "energy_meV_per_magnetic_atom": 0}, {"order": "spins opposed in none of the Fe–Fe pairs at 3.85 Å and 1/3 at 7.71 Å", "energy_meV_per_magnetic_atom": 10.1}, {"order": "spins opposed in none of the Fe–Fe pairs at 3.85 Å and 2/3 at 7.71 Å", "energy_meV_per_magnetic_atom": 15.7}, {"order": "spins opposed in all of the Fe–Fe pairs at 3.85 Å and none at 7.71 Å", "energy_meV_per_magnetic_atom": 111}]}, "ground_state": {"method": "r²SCAN", "program": "dft", "energy_above_hull_meV_per_atom": 0}, "notes_on_the_results": {"notes": ["By their coarse meshes of k-points, the list's energies can be several meV off.", "The polarisation is averaged over about 0.1 eV, and is negative since it favours the minority spin.", "This is the lowest state found from ten collinear starts. The list's distances and energies, per Fe, are from rougher runs with fewer k-points, on the structure relaxed from parallel spins. With the full k-points, and relaxed only where that promised a gain, the best other state of short period lies 15.8 meV per Fe higher. An order that turns over less often, as with two layers up and two down, lies closer to parallel spins, at +11.2 meV per Fe with the full k-points, but isn't counted as the best other state. The list leaves out further states, from +112 up."]}}